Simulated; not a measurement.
{"step": "SiHI* → SiH* + I*", "face": "CoSi₂(111)", "about": "Part of a network of reactions for the thermal atomic layer deposition of CoSi2 on itself. The slab was cut from the crystal at rev-vdW-DF2's lattice (a = 5.349 Å), and is 10.7 Å thick, with its lowest 50% of atoms held and Si outermost. In rev-vdW-DF2 it had the lowest surface energy of 18 endings of 9 low-index faces that aren't polar, each in its smallest cell, at chemical potentials midway between those of the film's equilibria with its two neighbouring solids. In rev-vdW-DF2's tests of this slab with Cl, CO and an adatom, a finer k-mesh than the energies' moved an energy of adsorption by up to 0.02 eV (1.6%), a wider cell (where the site was the same) by 0.01 eV (1.2%), and more held layers by 0.09 eV (7.5%), where the percentages are of those energies' mean size.", "method": "Plane-wave PAW DFT in our DFT code. rev-vdW-DF2 made the structures and vibrations, from starts that learned potentials proposed, and r²SCAN+rVV10, optB88-vdW and RPBE are single points on those structures. optB88-vdW is close kin to rev-vdW-DF2, so their agreement shows little, and RPBE has no dispersion, so it binds large fragments too weakly. A star marks what is adsorbed. Each fragment is alone in its cell on a clean face, where a film that grows is crowded and rough. Energies are electronic, with no zero-point energy unless they say so. The slab is Co36Si72, with its lowest 54 atoms held, in a cell of 1.12 nm² by 27.5 Å, with a dipole correction. Its k-mesh is 2×2 shifted for structures and 3×3 shifted for energies, which are extrapolated from a Gaussian smearing of 0.2 eV. Each energy had a search for lower electronic states. rev-vdW-DF2's also tested for a magnet, and the other methods have spin only where it found one. Wavenumbers are with the slab held still, so by the reduced mass the stretch of a bond to one of its atoms is too low, by up to about half where that atom is much the lighter. Reactants and products are each at their lowest found, and apart, from runs that aren't among those timed here. Atoms count as bonded within 1.22 times the sum of their covalent radii plus 0.1 Å, and hollows of different stacking aren't told apart.", "search": "The learned potential PET-MAD began 18 scans and 40 guesses with the bonds half made, and refined the lowest, which it also tried at 24 other places. Another learned potential climbed from 32 copies of the lowest tops. DFT tried 3 of the lowest paths, and a lower one may exist. Moves between sites and conformers are taken to be faster than the step. One calculator jumped between all these structures, which is the likely cause of any warning on its trajectory's energy.", "known_errors": ["Against 15 barriers of small molecules on Ru, Rh, Ir and NiAl, derived from measurements (three are those of functionals that match molecular beams, one of them RPBE), the mean absolute error was 0.41 eV (46% of the mean size) in rev-vdW-DF2, 0.50 (55%) in r²SCAN+rVV10, 0.35 (39%) in optB88-vdW and 0.16 (18%) in RPBE. On average rev-vdW-DF2 put the 7 from the gas 0.56 eV (77%) too low, the 5 splittings on the surface 0.29 eV (31%) too low and the 3 recombinations 0.28 eV (22%) too high. In rev-vdW-DF2, 29 differences between them of over 0.2 eV (0.87 on average) were 58% off, and 86% had the right sign. So rev-vdW-DF2 missed our pass mark (0.2 eV and 25%, with differences under 50% off and 85% right in sign). RPBE met it. Trends between faces are barely tested. No measured case had a halogen, a precursor or a large ligand, or was on Mo or a silicide.", "A random 162 steps were searched again on PET-MAD alone, about three times as hard and from another seed. In rev-vdW-DF2 its top was over 0.1 eV lower (about 14% of a typical barrier) in 24, and that much higher in 11. Only 10 of the lower ones were converged saddles that lead to the products, and those were at most 0.5 eV lower.", "As a test of the program alone, VASP made r²SCAN+rVV10 single points on the same structures for 1099 steps of smaller fragments without spin. Its barriers differed from our DFT code's by a mean 0.004 eV (0.6% of their mean size), and by at most 0.03."], "outcome": "The top is a saddle that was converged on DFT's forces, with a negative curvature along its mode. DFT relaxations from its two sides gave the structures before and after it. Those could stop at 0.05 eV/Å, so either may be a shelf and no true minimum.", "top_above_the_reactants_eV": {"rev-vdW-DF2": 0.36, "r²SCAN+rVV10": 0.32, "optB88-vdW": 0.42, "RPBE": 0.55, "range": "0.23 eV, 56% of their mean size (0.10 eV without RPBE)"}, "reaction_energy_eV": {"rev-vdW-DF2": -0.34, "r²SCAN+rVV10": -0.6, "optB88-vdW": -0.17, "RPBE": -0.35, "range": "0.43 eV, 118% of their mean size (0.43 eV without RPBE)", "signs": "agree"}, "rates": {"about": "By transition-state theory, at kT/h over the highest in free energy of the top and the two sides, with no tunnelling, diffusion or count of equivalent paths. Where two fragments meet, a constant is per site, and is to be multiplied by both coverages. The adsorbate's atoms vibrate harmonically on a rigid slab, with imaginary modes and those under 50 cm⁻¹ raised to that, which understates the entropy of what is loosely bound.", "°C": [200, 300, 400], "forward": {"rev-vdW-DF2_zero_point_change_to_the_top_eV": -0.03, "rev-vdW-DF2_prefactor_over_the_top_at_300_°C_per_s": "4.7e+12", "log10_rate_constant_per_s": {"rev-vdW-DF2": [9.2, 9.8, 10.3], "r²SCAN+rVV10": [9.6, 10.2, 10.6], "optB88-vdW": [8.5, 9.3, 9.8], "RPBE": [7.1, 8.1, 8.8], "range": [2.5, 2.1, 1.8], "range_without_RPBE": [1.1, 0.9, 0.8]}}, "backward": {"rev-vdW-DF2_zero_point_change_to_the_top_eV": -0.03, "rev-vdW-DF2_prefactor_over_the_top_at_300_°C_per_s": "6.8e+12", "log10_rate_constant_per_s": {"rev-vdW-DF2": [5.7, 7.0, 7.9], "r²SCAN+rVV10": [3.3, 5.0, 6.2], "optB88-vdW": [6.8, 7.9, 8.7], "RPBE": [3.5, 5.2, 6.4], "range": [3.5, 2.9, 2.5], "range_without_RPBE": [3.5, 2.9, 2.5]}}}, "in_rev-vdW-DF2": {"apart": {"SiHI*": "Si to 1 Co and 2 Si", "I*": "I to 1 Co and 1 Si", "SiH*": "Si to 3 Co and 4 Si"}, "along_the_path": {"before": {"eV_against_the_top_on_the_structures_mesh": -0.13, "parting_Si1–I3_Å": 2.77, "bonded": "Si to 1 Co and 2 Si; I to 1 Co and 2 Si"}, "top": {"eV_against_the_top_on_the_structures_mesh": 0.0, "parting_Si1–I3_Å": 3.41, "bonded": "Si to 1 Co and 3 Si; I to 1 Co and 2 Si"}, "after": {"eV_against_the_top_on_the_structures_mesh": -0.12, "parting_Si1–I3_Å": 3.98, "bonded": "Si to 1 Co and 2 Si; I to 1 Co and 1 Si"}}, "at_the_top": {"bonds_to_the_slab_Å": {"Si1–Co(s)": [2.15], "Si1–Si(s)": [2.36, 2.69, 2.83], "I3–Co(s)": [2.67], "I3–Si(s)": [2.81, 3.12]}, "own_bonds_Å": {"Si1–H2": 1.5}, "bader_charge_e": -0.07, "bader_charges_e": {"Si1": 0.78, "H2": -0.6, "I3": -0.26}, "work_function_eV": {"clean": 5.15, "with_it": 4.74}, "d_band_centre_of_the_bonded_atoms_when_clean_eV": -1.26, "largest_move_of_a_slab_atom_Å": 0.19, "wavenumbers_cm-1": "97i 30 54 106 201 341 371 433 2114", "structure_Å": "Si1 0.00 0.00 1.43; H2 -0.43 0.26 2.84; I3 -1.87 -2.78 2.07; Co(s) -0.35 0.07 -0.69; Si(s) -2.23 -0.95 -0.04; Si(s) 1.70 -1.06 0.17; Si(s) -0.26 2.30 0.07; Co(s) -2.14 -3.20 -0.56; Si(s) -0.18 -4.35 -0.04"}}, "run_times": ["a search for a fragment's poses with the learned potential PET-MAD (111 atoms): 325 s on 16 vCPUs (AMD EPYC).", "a search for a step's saddles with the learned potential PET-MAD (111 atoms): 999 s on 16 vCPUs (AMD EPYC).", "rev-vdW-DF2 search for a saddle and its ends in our DFT code, with the learned potential PET-MAD choosing the steps, 2 runs (111 atoms): 329 to 657 s each on 16 vCPUs (AMD EPYC).", "rev-vdW-DF2 relaxation of a slab in our DFT code (108 atoms): 32 s on 16 vCPUs (AMD EPYC).", "rev-vdW-DF2 single point on a slab in our DFT code, with a search for lower electronic states, 3 runs (108 to 111 atoms): 19 to 417 s each on 16 vCPUs (AMD EPYC).", "r²SCAN+rVV10 single point on a slab in our DFT code, with a search for lower electronic states, 2 runs (108 to 111 atoms): 115 to 201 s each on 16 vCPUs (AMD EPYC).", "optB88-vdW single point on a slab in our DFT code, with a search for lower electronic states, 2 runs (108 to 111 atoms): 45 to 90 s each on 16 vCPUs (AMD EPYC).", "RPBE single point on a slab in our DFT code, with a search for lower electronic states, 2 runs (108 to 111 atoms): 34 to 72 s each on 16 vCPUs (AMD EPYC).", "searches for saddles and their ends with a learned potential, and not DFT (111 atoms): 14 s on one shared H100.", "rev-vdW-DF2 force constants of an adsorbate by finite differences in our DFT code (111 atoms): 483 s on 16 vCPUs (Intel Xeon)."]}